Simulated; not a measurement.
{"formula": "VCr4Mn5", "space_group": "P4/mmm", "property": "magnetic ordering temperature, exchange couplings and magnons", "method": {"name": "r²SCAN linear response, with a classical Monte Carlo", "program": "The DFT code and UppASD 6.0.2"}, "notes": ["The spins are turned slightly, with all the electrons free to relax, and the energy is mapped on E = −Σ J e·e over pairs of unit vectors, so a positive J favours parallel spins.", "The Curie–Weiss temperature is much rougher than an ordering temperature, and can have the wrong sign where couplings compete.", "A coupling's neighbours are the number of such pairs that an atom of its first site has, on average.", "An element's sites are numbered as they come in the structure.", "The remaining notes are on the crystal's structure and ground state.", "r²SCAN puts the magnetic metals Cr, Fe and Co too low in energy beside many of their compounds, so one that has been made can seem unstable, most of all where that element is among its competing phases.", "r²SCAN can give a metal moments that are too large, or that the real one lacks, and can choose the wrong order.", "r²SCAN's large moments on Cr or Mn made several metals' volumes over 5% too large in our tests."], "caution": "Some of these results are doubtful; see the notes after them.", "values": {"curie_temperature_K": 2270, "mean_field_temperature_K": 3150, "curie_weiss_temperature_K": -4490, "model_keeps_the_order": true, "magnon_bandwidth_meV": 887, "spin_wave_stiffness_meV_Å2": 6640, "exchange_stiffness_pJ_per_m": 61, "mean_spins_with_what_they_induce_μB": {"V": 2.45, "Cr1": 3.09, "Cr2": 3.03, "Mn1": 3.74, "Mn2": 3.37, "Mn3": 3.71}, "chief_couplings": [{"pair": "V–Mn2", "distance_Å": 2.61, "neighbours": 8, "spins": "opposed", "J_meV": -134.8}, {"pair": "Cr1–Mn3", "distance_Å": 2.62, "neighbours": 4, "spins": "opposed", "J_meV": -87.7}, {"pair": "Cr2–Mn1", "distance_Å": 2.63, "neighbours": 4, "spins": "opposed", "J_meV": -79.3}, {"pair": "Cr2–Mn3", "distance_Å": 2.64, "neighbours": 4, "spins": "opposed", "J_meV": -78.9}, {"pair": "Cr1–Mn2", "distance_Å": 2.65, "neighbours": 4, "spins": "opposed", "J_meV": -99.0}, {"pair": "Mn2–Mn2", "distance_Å": 2.94, "neighbours": 1, "spins": "parallel", "J_meV": -32.9}, {"pair": "Cr2–Cr2", "distance_Å": 3.04, "neighbours": 4, "spins": "parallel", "J_meV": -53.1}, {"pair": "Cr2–Cr2", "distance_Å": 3.04, "neighbours": 1, "spins": "parallel", "J_meV": -16.2}, {"pair": "Mn2–Mn3", "distance_Å": 3.05, "neighbours": 1, "spins": "parallel", "J_meV": -44.4}]}, "structure": {"cell": {"a": 3.043, "c": 15.121}, "sites": [["V", "1a", 0, 0, 0], ["Cr", "2g", 0, 0, 0.1993], ["Cr", "2g", 0, 0, 0.3996], ["Mn", "1d", 0.5, 0.5, 0.5], ["Mn", "2h", 0.5, 0.5, 0.0972], ["Mn", "2h", 0.5, 0.5, 0.2986]], "relaxed_in": "r²SCAN", "starting_structure": "a calculated one from the Alexandria database"}, "ground_state": {"method": "r²SCAN", "program": "dft", "energy_above_hull_meV_per_atom": 7, "magnetic_order": "ferrimagnetic"}, "notes_on_the_results": {"notes": ["Its ordering temperature is far above any that has been measured, so it is probably much too high.", "In this calculation it is a metal.", "All of one atom's couplings add up to: V +1090, Cr1 +826, Cr2 +644, Mn1 +466, Mn2 +780, Mn3 +504 meV. In such a sum each counts as positive where it favours this order. The model fades them out between 12 and 24 Å, and each sum is of the faded ones, though the chief couplings are given whole. In the model, parallel spins lie 945 meV per spin above this order, with the structure held.", "In the model this order is stable against every small turn, so no spiral, canting or other order lies lower.", "Near its ordering temperature its more weakly coupled spins have lost most of their order, which loosens the ties among the rest. So that temperature is from a second Monte Carlo, on a larger sample that is shaped for the stiffness left there. It is only an estimate, and may be the temperature at which the order spreads across one of that sample's layers. Couplings that oppose this order cancel 38% of those that favour it. The Monte Carlo's figure is sensitive to errors in that share. In a ferrimagnet the Curie–Weiss temperature describes only the susceptibility far above the transition, and says little about the transition itself.", "The magnons are from linear spin-wave theory without anisotropy. The higher magnons would be broadened by the electrons' spin flips.", "The response is on a k-mesh of 648 points, with a smearing of 0.1 eV.", "A metal's distant couplings converge slowly. In our test on 142 metals of up to 16 atoms, by the force theorem, a k-mesh 1.5 times as fine, with the couplings faded out by 36 Å, changed the mean-field temperature by a median 1%. It changed those stiffnesses and magnon speeds that we would give as values by a median 3%, and one in ten by over 14%, and it reversed the order's stability against small turns in 9 of the metals."]}, "run_times": {"this_property": ["r²SCAN single point (10 atoms, 98 k-points, spin-polarised, light settings): 8 s on 4 vCPUs (AMD EPYC).", "r²SCAN single point with exchange couplings (10 atoms, 648 k-points, spin-polarised): 31 min on 8 vCPUs (Intel Xeon).", "UppASD, classical Heisenberg Monte Carlo temperature scan with the model's ground state and spin waves (10 spins and 20,630 couplings per cell, supercells of some thousands of spins): 24 min on 4 vCPUs (AMD EPYC).", "UppASD, classical Heisenberg Monte Carlo temperature scan on a larger sample (a supercell of some tens of thousands of spins): 54 min on 16 vCPUs (Intel Xeon).", "Together these used 20 vCPU-hours."]}}